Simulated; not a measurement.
{"formula": "Li4BiNiO6", "space_group": "C2", "property": "a calculation that gave no result", "of": {"calculation": "magnetocrystalline anisotropy", "settings": {"functional": "r2SCAN", "self-consistent": false}}, "method": {"name": "magnetocrystalline anisotropy, for the crystal as relaxed in r²SCAN+U (U = 2.4 eV on Ni)", "program": "dft"}, "notes": ["The remaining notes are on the crystal's structure and ground state.", "In our tests on oxides, the gap in r²SCAN with a U missed measured ones by 0.5 eV on average, and was about as often too wide as too narrow.", "r²SCAN+U can choose the wrong magnetic order, or give one to a crystal that really has none."], "caution": "The crystal's structure or ground state is in some doubt; see the notes after the results.", "structure": {"cell": {"a": 5.133, "b": 9.134, "c": 5.103, "beta": 107.76}, "sites": [["Li", "2a", 0, 0, 0], ["Li", "2a", 0, 0.3136, 0], ["Li", "2a", 0, 0.6878, 0], ["Li", "2b", 0, 0.1636, 0.5], ["Bi", "2b", 0, 0.4997, 0.5], ["Ni", "2b", 0, 0.8293, 0.5], ["O", "4c", 0.2313, 0.8321, 0.277], ["O", "4c", 0.2328, 0.6664, 0.7418], ["O", "4c", 0.2428, 0.9802, 0.7416]], "relaxed_in": "r²SCAN+U (U = 2.4 eV on Ni)", "starting_structure": "a calculated one from the Open Quantum Materials Database"}, "ground_state": {"method": "r²SCAN+U", "program": "dft", "energy_above_hull_meV_per_atom": 6, "magnetic_order": "antiferromagnetic", "kind_of_order_is_decided_in_this_method": false}, "notes_on_the_results": {"notes": ["The anisotropy is not settled, since second variation couldn't be solved, and self-consistent runs alone aren't made for an order of so low a symmetry. The finest k-mesh has 72 points, with a smearing of 0.05 eV.", "The remaining notes are on the crystal's structure and ground state.", "The magnetic order is undecided, since the lowest states are too close to rank with confidence.", "The gap depends on the order: in r²SCAN+U and on the same k-points, another state, with a net moment of 1.0 μB per formula unit, has a gap that is 0.26 eV narrower."]}, "run_times": {"this_calculation": ["r²SCAN single point with force-theorem magnetic anisotropy, stopped by an error (24 atoms, 72 k-points, spin-polarised): 91 s on 16 vCPUs (Intel Xeon).", "r²SCAN single point (24 atoms, 72 k-points, spin-polarised): 28 s on 16 vCPUs (Intel Xeon).", "pymatgen, Ewald sums of magnetic dipoles: 1 s on 4 vCPUs (Intel Xeon).", "Together these used 32 vCPU-minutes."]}}